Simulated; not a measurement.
{"formula": "CuTi2S4", "space_group": "Fd-3m", "property": "relaxed structure and formation energy", "method": {"name": "r²SCAN", "program": "dft", "known_error": "On compounds other than oxides and halides in our tests, it missed measured formation enthalpies by 0.06 eV per atom and volumes by 1.6% on average. Its competing phases and elements may have used any of our builds. Put on one zero, their energies agreed within 0.13 meV per atom in nine of ten, but about one magnetic run in fifty ended in another state."}, "notes": ["A learned potential took the relaxation's first steps, and DFT finished it. No distortion of lower symmetry was looked for, except any that an order of spins or orbitals brings, so the crystal may be unstable against one.", "The hull is built from a list of measured and predicted phases of these elements, in the same method. Most of those were relaxed by a learned potential and then loosely by DFT, which in a few left the potential's cell as it was.", "In our tests the cohesive energies of 22 transition metals missed by 0.4 eV per atom on average, and a compound carries its elements' errors in proportion.", "The states at the Fermi level are averaged over about 0.1 eV.", "The formation energy is relative to fcc Cu, ω-Ti (lower in r²SCAN than its usual form) and orthorhombic S₈.", "Without a U, r²SCAN can turn an insulating sulfide or selenide with moments into a metal, as r²SCAN did GaV₄S₈ in our tests, though most such metals had no gap in HSE06 either."], "caution": "Some of these results are doubtful; see the notes after them.", "values": {"formation_energy_eV_per_atom": -1.359, "energy_above_hull_meV_per_atom": 0, "cohesive_energy_eV_per_atom": 4.94, "band_gap_eV": 0.0, "states_at_fermi_level_per_eV_per_atom": 0.46, "unenhanced_sommerfeld_coefficient_mJ_per_K2_per_mol_of_atoms": 1.08, "density_g_per_cm3": 3.84, "volume_Å3_per_atom": 17.76, "magnetic_order": "ferromagnetic", "kind_of_order_is_decided_in_this_method": true, "net_moment_μB_per_formula_unit": 0.75, "dimensions_of_bonding": 3, "is_polar": false, "nearest_neighbours_Å": {"Cu–S": 2.24, "Ti–S": 2.45}, "neighbours": {"Cu": "4 S at 2.24 Å [CuS₄ tetrahedron]", "Ti": "6 S at 2.45 Å [TiS₆ octahedron]", "S": "1 Cu at 2.24 Å and 3 Ti at 2.45 Å"}, "shortest_distances_of_other_pairs_Å": {"Ti–Ti": 3.53}, "lowest_mixture_of_other_formulas": [{"formula": "CuTi3S6", "space_group": "P3m1", "share_of_atoms": 0.952, "formation_energy_eV_per_atom": -1.402, "structure_is_from": "the Materials Project"}, {"formula": "Cu", "share_of_atoms": 0.048}], "energy_above_that_mixture_meV_per_atom": -25}, "measured": ["Measured at an unlisted temperature: a = 10.006 Å (Inorganic Chemistry, 2004; COD 4311684). The relaxed volume is 0.7% smaller. In the measured cell, the relaxed fractional coordinates put every atom within 0.01 Å of its measured place.", "Measurements find no magnetic order (a Pauli paramagnet; quoted by Barahona et al., Journal of the Chilean Chemical Society, 2014).", "The measured Sommerfeld coefficient is 23.9 mJ/K² per mole of formula units, below 10 K, by relaxation calorimetry, on a polycrystal (Haraguchi et al., arXiv:2107.05488, 2021).", "Measured: Sommerfeld coefficient 3.41 mJ/(K² mol of atoms) (below 10 K, by relaxation calorimetry, on a polycrystal).", "Measured: band gap 0 eV (spinel, metallic, no gap).", "Measured: volume 17.89 Å³/atom (293 K, diffraction)."], "structure": {"origin_choice": 2, "cell": {"a": 9.982}, "sites": [["Cu", "8a", 0.125, 0.125, 0.125], ["Ti", "16d", 0.5, 0.5, 0.5], ["S", "32e", 0.2547, 0.2547, 0.2547]], "relaxed_in": "r²SCAN", "before_relaxation": {"source": "a measured one from the Crystallography Open Database", "space_group": "Fd-3m", "origin_choice": 2, "cell": {"a": 10.006}, "sites": [["Cu", "8a", 0.125, 0.125, 0.125], ["Ti", "16d", 0.5, 0.5, 0.5], ["S", "32e", 0.2553, 0.2553, 0.2553]]}}, "notes_on_the_results": {"notes": ["Through its 4 S, Cu shares corners with 12 Ti. Through its 6 S, Ti shares edges with 6 Ti, and corners with 6 Cu.", "Only estimates put some other structures of this formula higher, so one may still be lower. They rest partly on a stored DFT result in the DFT code's r²SCAN+rVV10, shifted by a fit to the scale of the DFT code's r²SCAN, and partly on a structure that a learned potential relaxed, and DFT didn't. The nearest are in space groups R-3m and I-42d, and are estimated to lie about 30 and 110 meV per atom higher.", "The relaxed crystal is itself among the listed phases, one from the Materials Project, and the Materials Project or the COD lists a sample in its space group.", "DFT often gives a metal weak moments that the real one lacks, so this one's may not be real."]}, "run_times": {"relaxation_and_ground_state": ["r²SCAN single point, 5 runs (14 atoms): from 8 s (6×6×6 k-mesh, light settings) to 17 s (7×7×7 k-mesh, spin-polarised) on 4 vCPUs (AMD EPYC), summing to 61 s.", "r²SCAN single point, 2 runs (spin-polarised, light settings): 19 s (14 atoms, 6×6×6 k-mesh) and 36 s (28 atoms, 108 k-points) on 16 vCPUs (AMD EPYC).", "r²SCAN relaxation (14 atoms, 6×6×6 k-mesh, spin-polarised, 5 steps): 9 s on 16 vCPUs (AMD EPYC).", "r²SCAN single point (28 atoms, 108 k-points, spin-polarised, light settings): 52 s on 16 vCPUs (AMD EPYC).", "r²SCAN single point with band energies (14 atoms, 7×7×7 k-mesh, bands at 45 k-points, spin-polarised): 13 s on 16 vCPUs (AMD EPYC).", "Together these used 38 vCPU-minutes."]}}